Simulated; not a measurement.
{"formula": "Cr4Al3", "space_group": "I4/mmm", "property": "electric field gradients and quadrupole couplings", "method": {"name": "r²SCAN", "program": "dft", "known_error": "In our tests on 74 crystals, none a known magnet or with a U, 83 quadrupole couplings lay typically 10% from the measured ones, but small ones can be far off, and in four salts with nearly degenerate d orbitals Fe's Mössbauer splittings were mostly 1.6 to 3 times too large."}, "notes": ["The gradients are for atoms at rest. Vzz is the tensor's principal value of largest size. A coupling is the size of eQVzz/h, for the isotope's tabulated quadrupole moment Q (Stone, IAEA, INDC(NDS)-0833, 2021). A site's number counts its element's sites in the structure's order.", "The gradients are those of the magnetic state, whose order, uneven filling of the orbitals or slight distortion can give a site a gradient or an asymmetry that the structure's symmetry forbids. Where it makes a site's atoms differ, the largest is given. An NQR line leaves out the hyperfine field of that order, which would split it.", "The remaining notes are on the crystal's structure and ground state.", "r²SCAN puts the magnetic metals Cr, Fe and Co too low in energy beside many of their compounds, so one that has been made can seem unstable, most of all where that element is among its competing phases.", "r²SCAN can give a metal moments that are too large, or that the real one lacks, and can choose the wrong order."], "caution": "Some of these results are doubtful; see the notes after them.", "structure": {"cell": {"a": 3.016, "c": 20.786}, "sites": [["Cr", "4e", 0, 0, 0.1386], ["Cr", "4e", 0, 0, 0.4257], ["Al", "2a", 0, 0, 0], ["Al", "4e", 0, 0, 0.2902]], "relaxed_in": "r²SCAN", "starting_structure": "a calculated one from the Alexandria database"}, "values": {"sites": {"Cr1": {"Vzz_1e21_V_per_m2": -0.77, "asymmetry": 0.0, "isotope": "53Cr", "quadrupole_coupling_size_MHz": 2.8, "highest_NQR_line_MHz": 1.4}, "Cr2": {"Vzz_1e21_V_per_m2": -0.53, "asymmetry": 0.0, "isotope": "53Cr", "quadrupole_coupling_size_MHz": 1.93, "highest_NQR_line_MHz": 0.965}, "Al1": {"Vzz_1e21_V_per_m2": -0.55, "asymmetry": 0.0, "Vzz_axis": "along c (towards a neighbouring Cr)", "isotope": "27Al", "quadrupole_coupling_size_MHz": 1.95, "highest_NQR_line_MHz": 0.584}, "Al2": {"Vzz_1e21_V_per_m2": -0.34, "asymmetry": 0.0, "Vzz_axis": "along c (towards a neighbouring Cr)", "isotope": "27Al", "quadrupole_coupling_size_MHz": 1.19, "highest_NQR_line_MHz": 0.358}}}, "ground_state": {"method": "r²SCAN", "program": "dft", "energy_above_hull_meV_per_atom": 84, "magnetic_order": "antiferromagnetic"}, "notes_on_the_results": {"notes": ["By Löwdin's projections, Al1's p orbital along the axis of Vzz holds 0.89 electrons, and the two across it 0.80 each on average; Al2's p orbital along the axis of Vzz holds 0.82 electrons, and the two across it 0.74 each on average. These counts move charge from anions to cations, so they compare only between sites with like neighbours, and to about 0.03 electron. In our tests an imbalance of under 0.2 electron followed the gradient poorly.", "At Cr1 and Cr2, a coarser mesh of k-points may change the gradient by up to a quarter, or by 0.04 × 10²¹ V/m² where it is small."]}, "run_times": {"this_property": ["r²SCAN single point with electric field gradients, 2 runs (14 atoms, spin-polarised): 12 s (512 k-points) and 47 s (968 k-points) on 16 vCPUs (AMD EPYC).", "r²SCAN single point (14 atoms, 512 k-points, spin-polarised): 20 s on 16 vCPUs (AMD EPYC).", "Together these used 21 vCPU-minutes."]}}